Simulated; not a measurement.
{"formula": "LiBa3N", "space_group": "P6_3/mmc", "property": "electric field gradients and quadrupole couplings", "method": {"name": "r²SCAN+rVV10", "program": "dft", "known_error": "In our tests on 74 crystals, none a known magnet or with a U, 83 quadrupole couplings lay typically 10% from the measured ones, but small ones can be far off, and in four salts with nearly degenerate d orbitals Fe's Mössbauer splittings were mostly 1.6 to 3 times too large."}, "notes": ["The gradients are for atoms at rest. Vzz is the tensor's principal value of largest size. A coupling is the size of eQVzz/h, for the isotope's tabulated quadrupole moment Q (Stone, IAEA, INDC(NDS)-0833, 2021)."], "caution": "Some of these results are doubtful; see the notes after them.", "structure": {"cell": {"a": 8.215, "c": 6.851}, "sites": [["Li", "2c", "1/3", "2/3", 0.25], ["Ba", "6h", 0.8531, 0.7062, 0.25], ["N", "2a", 0, 0, 0]], "relaxed_in": "r²SCAN+rVV10", "starting_structure": "a calculated one from the Materials Project"}, "values": {"sites": {"Li": {"Vzz_1e21_V_per_m2": 0.07, "asymmetry": 0.0, "isotope": "7Li", "quadrupole_coupling_size_MHz": 0.064, "highest_NQR_line_MHz": 0.032}, "Ba": {"Vzz_1e21_V_per_m2": 13.4, "asymmetry": 0.52, "isotope": "137Ba", "quadrupole_coupling_size_MHz": 76.4, "highest_NQR_line_MHz": 39.9}, "N": {"Vzz_1e21_V_per_m2": -1.15, "asymmetry": 0.0, "Vzz_axis": "along c", "isotope": "14N", "quadrupole_coupling_size_MHz": 0.566, "highest_NQR_line_MHz": 0.425}}}, "ground_state": {"method": "r²SCAN+rVV10", "program": "dft", "energy_above_hull_meV_per_atom": 0, "magnetic_order": "ferromagnetic", "kind_of_order_is_decided_in_this_method": false}, "notes_on_the_results": {"notes": ["The run for the nuclei lost most of the crystal's weak moments, so its values aren't those of the magnetic state.", "By Löwdin's projections, N's p orbital along the axis of Vzz holds 1.39 electrons, and the two across it 1.37 each on average. These counts move charge from anions to cations, so they compare only between sites with like neighbours, and to about 0.03 electron. In our tests an imbalance of under 0.2 electron followed the gradient poorly.", "At Li and Ba, a coarser mesh of k-points may change the gradient by up to a quarter, or by 0.04 × 10²¹ V/m² where it is small.", "The remaining notes are on the crystal's structure and ground state.", "The magnetic order is undecided, since a rougher run with opposed spins, which are slight within the atomic spheres, ended near or below parallel spins and wasn't followed up. DFT often gives a metal weak moments that the real one lacks, so this one's may not be real."]}, "run_times": {"this_property": ["r²SCAN+rVV10 single point with electric field gradients, 2 runs (10 atoms, spin-polarised): 61 s (640 k-points) and 2.5 min (1,200 k-points) on 16 vCPUs (AMD EPYC).", "r²SCAN+rVV10 single point (10 atoms, 288 k-points, spin-polarised): 51 s on 16 vCPUs (AMD EPYC).", "Together these used 69 vCPU-minutes."]}}